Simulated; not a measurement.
{"formula": "Sr4Pd3P", "space_group": "Pmm2", "property": "orbital make-up of the electronic states", "method": {"name": "r²SCAN, with Löwdin's projections of the states", "program": "our DFT code", "known_error": "In our tests on 61 crystals, our DFT code and VASP agreed within 0.05 eV on a centre and 1 point on a share nine times in ten, but another choice of orbitals often changes a share by 10 to 60% of itself, and typically moves a centre by 0.1 eV, or by 0.3 for an early metal's d and 0.7 for a metal's p."}, "notes": ["Our DFT code projects the states on free atoms' orbitals, made orthogonal by Löwdin's method, and our own script averages over energy, so counts and shares are approximate.", "A shell's centre is the mean energy of the middle 80% of its filled states, over all its element's atoms, and its marks are the means around their 10% and 90% points. Its count includes its share of the bonds, so a formally empty shell has one too.", "Energies are from the Fermi level, and states are counted down to −12 eV, or −17 for P 3p. A shell may have gaps between its marks, so its centre is a mean and needn't be a level. Weight in a distant band can pull a mark far out, and the centre too.", "Densities of states are of both spins, and are converged to about 5%, except beside narrow peaks and in dips. Those at the Fermi level are averaged over about 0.1 eV, so beside a steep edge they take in its tail.", "The rest of the states lies in shells that aren't named, such as most elements' outer s, or in no orbital, as between the atoms. Most metals' empty p shells aren't projected on, so their neighbours' counts and shares take in part of that weight.", "The empty d shell of Sr is projected on for the shares, and not for the counts.", "The d shell of Sr is wide enough to take in part of the neighbours' states, so its weight at the Fermi level can be too high."], "values": {"filled_shells": {"Pd 4d": {"electrons_per_atom": 9.6, "centre_eV": -2.69, "lower_mark_eV": -3.7, "upper_mark_eV": -1.6}, "P 3p": {"electrons_per_atom": 4.5, "centre_eV": -2.77, "lower_mark_eV": -4.7, "upper_mark_eV": -0.9}}, "states_at_the_fermi_level_per_eV_per_atom": 0.39, "mean_states_per_eV_per_atom_in_ranges_from_the_fermi_level": {"−1.5 to 0 eV": 0.51, "−0.3 to 0 eV": 0.33, "0 to 0.3 eV": 0.27, "0 to 1.5 eV": 0.51}, "shares_at_the_fermi_level_percent": {"Sr 4d": 52, "Pd 4d": 10, "P 3p": 10, "the rest": 28}, "states_at_the_fermi_level_per_eV_per_atom_of_its_element": {"Sr 4d": 0.41, "Pd 4d": 0.11, "P 3p": 0.32}}, "structure": {"cell": {"a": 4.396, "b": 4.46, "c": 11.16}, "sites": [["Sr", "1a", 0, 0, 0], ["Sr", "1b", 0, 0.5, 0.2799], ["Sr", "1c", 0.5, 0, 0.5073], ["Sr", "1d", 0.5, 0.5, 0.7842], ["Pd", "1a", 0, 0, 0.7181], ["Pd", "1b", 0, 0.5, 0.5703], ["Pd", "1c", 0.5, 0, 0.1816], ["P", "1d", 0.5, 0.5, 0.0892]], "relaxed_in": "r²SCAN", "starting_structure": "a calculated one from the Alexandria database"}, "ground_state": {"method": "r²SCAN", "program": "our DFT code", "energy_above_hull_meV_per_atom": 50, "magnetic_order": "none"}, "notes_on_the_results": {"notes": ["Within 1.5 eV of the Fermi level the density of states, per eV and atom and averaged over about 0.1 eV, is highest (1.07) at the lower end of that range. Within 1.5 eV of the Fermi level it is lowest (0.22) at +0.15 eV."]}, "run_times": {"this_property": ["Our DFT code, r²SCAN single point with density of states, 2 runs (8 atoms, 256 k-points, 1,350-point k-mesh for the density of states): 39 to 47 s each on 16 vCPUs (AMD EPYC).", "Of these, the runs added for the analysis of the shells (methods run: r²SCAN) used 13 vCPU-minutes.", "Of these, the runs added for the analysis of the Fermi level (methods run: r²SCAN) used 10 vCPU-minutes.", "A calculation may also rest on runs that weren't added for it."]}}